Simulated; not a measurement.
{"material": "amorphous Zr₆₇Si₃₃ oxide", "family": "amorphous high-κ oxides", "design": {"base": "Zr", "second": "Si", "second_percent": 33, "third": null, "third_percent": 0, "fourth": null, "fourth_percent": 0, "nitrogen": 0}, "nominal_atomic_percent": {"O": 66.67, "Si": 11.0, "Zr": 22.33}, "method": "One cell of this glass, which learned potentials quenched from the melt and DFT then relaxed. One cell's values scatter about the glass's. Springs kept the hot anions from pairing. So fast a quench leaves more disorder than a real glass has, and the composition may really crystallise or unmix. VASP then calculated the cells in r²SCAN+rVV10 at one k-point, without spin. A cell counts as relaxed if no force is over 0.15 eV/Å. A learned potential proposes how the ions follow a strain or a field, and directions in which it slides are pinned. That can leave one cell's modulus a fifth too high. The moduli are Voigt's averages, an upper bound. Neighbours are counted within 1.32 times the cation's usual distance to its three nearest anions, and their means are over the cations. The mean bond length averages each kind of bond's median. The formation energy is from the elements' crystals and molecules, whose runs had their own cutoff and k-meshes, with no correction. The electrons' responses are plain r²SCAN's. The spectrum is of independent electrons on a finer mesh, with the empty bands raised by HSE06's shift. Tauc's line is fitted where α is 30,000 to 200,000 per cm, and no gap is given where it ends well below the cells' lowest transitions. The index is at 633 nm, from ε∞ in a finite field, with that spectrum's dispersion.", "check_against_measurements": {"summary": "Against measurements on dense films and bulk glasses of oxides and oxynitrides, this method's mean error, and its root-mean-square error in a change, were: density 1% low and 5% (45 cases); Young's modulus 18% low and 21% (29 cases); index 1% high and 3% (34 cases); dielectric constant κ 3% low and 37% (76 cases); Tauc gap 13% low and 23% (31 cases, and 1 with no value). Over amorphous materials of all sorts, they were 1% high and 2% for 50 bond lengths, and 1% high and 13% for 53 coordination numbers. No formation energy or thermal conductivity was compared.", "properties": {"density": {"bar": "met", "least_change_taken_as_resolved": "12%"}, "Young's modulus": {"bar": "missed, with an error in a change of 21% (23% among films), against a bar of 11% and 64% for predicting no change", "least_change_taken_as_resolved": "26%"}, "refractive index": {"bar": "missed, with an error in a change of 4.1% among films, against a bar of 3.5% and 19% for predicting no change", "least_change_taken_as_resolved": "7%"}, "dielectric constant κ": {"bar": "missed, with an error in a change of 37% (45% among films), against a bar of 15% and 90% for predicting no change", "least_change_taken_as_resolved": "57%"}, "Tauc gap": {"bar": "missed, with an error in a change of 23%, against a bar of 9% and 39% for predicting no change", "least_change_taken_as_resolved": "26%"}, "mean bond length": {"bar": "missed, with an error in a change of 2.7% among films, against a bar of 2% and 22% for predicting no change", "least_change_taken_as_resolved": "4%"}, "mean coordination number": {"bar": "missed, with an error in a change of 13% (15% among films), against a bar of 10% and 69% for predicting no change", "least_change_taken_as_resolved": "17%"}}}, "known_limit": "In the comparison with measurements, five of nine films with much La or Zr had a calculated κ of 1.6 to 1.8 times the measured one, though two of LaLuO₃ had a third too little. So a rise in κ that comes from adding either may not be real.", "atoms_in_the_cell": {"O": 68, "Si": 11, "Zr": 23}, "density_g_per_cm3": 4.396, "youngs_modulus_gpa": 89.489, "mean_coordination": 5.5, "mean_bond_length_angstrom": 1.997, "formation_energy_ev_per_atom": -3.39, "static_dielectric_constant": 16.43, "refractive_index": 1.959, "tauc_gap_ev": 5.245, "bulk_modulus_gpa": 72.526, "shear_modulus_gpa": 34.569, "electronic_dielectric_constant": 3.728, "hse06_gap_between_levels_at_gamma_ev": 5.189, "failures": [], "structure_from_the_learned_potential": {"cubic_cell_side_angstrom": 10.971, "positions_angstrom": {"O": [[8.289, 2.669, 8.912], [10.215, 5.066, 4.447], [2.268, 8.884, 1.492], [10.085, 3.574, 2.44], [5.729, 2.783, 9.429], [0.871, 10.582, 3.282], [8.549, 6.718, 6.004], [2.295, 8.609, 5.095], [9.753, 5.573, 7.955], [4.931, 1.305, 7.46], [6.278, 8.657, 10.05], [3.665, 6.108, 0.491], [10.402, 7.813, 10.863], [9.919, 8.519, 2.357], [4.712, 9.585, 0.882], [8.017, 7.748, 8.227], [0.073, 1.031, 8.648], [4.679, 7.89, 3.507], [1.552, 9.465, 7.916], [1.74, 5.048, 5.538], [7.337, 9.981, 1.219], [1.011, 10.839, 5.794], [6.838, 10.246, 6.702], [3.492, 3.772, 7.553], [6.871, 10.909, 3.972], [1.036, 3.644, 8.926], [2.415, 3.083, 0.513], [0.269, 7.197, 4.72], [5.312, 1.775, 3.378], [6.069, 5.705, 3.001], [6.43, 2.512, 5.706], [0.847, 1.673, 1.737], [3.671, 7.849, 7.443], [6.239, 7.534, 1.431], [1.568, 2.38, 6.702], [0.191, 10.628, 10.855], [9.381, 5.158, 10.425], [10.515, 7.975, 7.579], [1.397, 5.587, 2.969], [2.895, 0.377, 0.218], [4.819, 3.787, 2.015], [10.966, 1.955, 4.231], [8.907, 9.861, 9.839], [9.256, 6.071, 1.791], [2.708, 1.765, 9.105], [9.912, 3.17, 6.609], [9.698, 10.407, 7.147], [2.477, 3.124, 3.239], [9.666, 8.986, 4.893], [3.984, 10.0, 8.912], [4.456, 9.895, 5.344], [7.76, 1.936, 0.375], [0.65, 5.636, 0.543], [10.412, 2.89, 10.817], [8.929, 1.184, 5.31], [7.0, 4.566, 0.335], [9.508, 0.438, 2.301], [6.758, 4.939, 7.293], [2.404, 7.988, 9.771], [3.438, 0.05, 2.631], [4.563, 4.126, 5.259], [6.655, 0.467, 9.446], [7.602, 4.719, 4.812], [7.468, 7.926, 3.736], [5.913, 6.773, 5.637], [7.714, 2.807, 2.933], [3.454, 1.308, 5.132], [5.28, 1.263, 0.767]], "Si": [[7.155, 5.804, 5.991], [6.113, 7.341, 3.12], [3.246, 10.124, 1.276], [0.767, 5.682, 4.456], [9.223, 6.991, 7.503], [2.947, 8.814, 8.494], [7.145, 2.0, 9.811], [10.087, 6.302, 0.384], [0.009, 0.909, 2.922], [2.21, 2.941, 8.089], [6.166, 8.977, 0.63]], "Zr": [[5.959, 3.712, 3.868], [5.422, 0.72, 5.512], [6.847, 1.002, 2.151], [0.427, 8.868, 5.961], [9.967, 3.815, 8.721], [3.677, 2.044, 1.809], [1.023, 1.611, 10.55], [10.664, 1.265, 6.526], [2.743, 3.322, 5.235], [10.731, 9.96, 8.91], [4.504, 0.811, 9.526], [1.055, 3.898, 1.843], [2.547, 10.564, 4.472], [9.564, 9.764, 0.945], [9.361, 7.181, 3.663], [2.062, 7.168, 0.497], [8.263, 10.312, 5.286], [9.272, 3.252, 4.487], [4.24, 7.958, 5.535], [5.443, 5.401, 1.049], [7.325, 9.554, 8.637], [5.506, 3.351, 7.358], [8.757, 3.724, 0.916]]}}, "structure_relaxed_by_dft": {"cubic_cell_side_angstrom": 10.97, "positions_angstrom": {"O": [[8.272, 2.652, 8.914], [10.344, 4.999, 4.491], [2.245, 8.881, 1.527], [10.083, 3.556, 2.443], [5.719, 2.776, 9.435], [0.872, 10.562, 3.317], [8.577, 6.696, 5.973], [2.291, 8.592, 5.116], [9.755, 5.61, 7.984], [4.924, 1.325, 7.451], [6.244, 8.598, 10.055], [3.622, 6.079, 0.498], [10.313, 7.817, 10.868], [9.919, 8.533, 2.361], [4.691, 9.581, 0.885], [7.969, 7.761, 8.159], [0.1, 1.043, 8.636], [4.655, 7.905, 3.529], [1.553, 9.446, 7.919], [1.916, 5.161, 5.46], [7.314, 9.949, 1.205], [1.075, 10.862, 5.808], [6.86, 10.302, 6.721], [3.523, 3.824, 7.579], [6.895, 10.904, 3.973], [1.03, 3.706, 8.928], [2.395, 3.097, 0.528], [0.255, 7.214, 4.735], [5.304, 1.747, 3.368], [5.992, 5.678, 3.008], [6.485, 2.482, 5.693], [0.873, 1.664, 1.744], [3.697, 7.832, 7.492], [6.189, 7.504, 1.439], [1.598, 2.445, 6.713], [0.166, 10.623, 10.843], [9.338, 5.134, 10.432], [10.486, 8.014, 7.57], [1.393, 5.682, 2.91], [2.867, 0.363, 0.208], [4.825, 3.76, 2.01], [0.046, 1.958, 4.232], [8.885, 9.867, 9.785], [9.241, 6.059, 1.812], [2.707, 1.818, 9.121], [9.933, 3.189, 6.652], [9.773, 10.439, 7.08], [2.473, 3.192, 3.246], [9.63, 8.992, 4.887], [3.983, 10.005, 8.922], [4.469, 9.868, 5.384], [7.749, 1.897, 0.378], [0.605, 5.63, 0.523], [10.39, 2.864, 10.805], [8.979, 1.239, 5.292], [6.991, 4.527, 0.363], [9.528, 0.426, 2.289], [6.824, 4.912, 7.267], [2.386, 8.01, 9.822], [3.426, 0.053, 2.626], [4.623, 4.069, 5.286], [6.623, 0.454, 9.454], [7.631, 4.723, 4.76], [7.455, 7.876, 3.713], [5.914, 6.741, 5.623], [7.708, 2.774, 2.921], [3.463, 1.31, 5.113], [5.248, 1.262, 0.761]], "Si": [[7.178, 5.791, 5.961], [6.077, 7.313, 3.132], [3.222, 10.118, 1.276], [0.837, 5.733, 4.437], [9.211, 7.007, 7.488], [2.944, 8.806, 8.527], [7.129, 1.984, 9.817], [10.037, 6.291, 0.382], [0.026, 0.896, 2.926], [2.23, 3.017, 8.116], [6.132, 8.943, 0.631]], "Zr": [[5.981, 3.686, 3.839], [5.424, 0.705, 5.517], [6.834, 0.97, 2.151], [0.405, 8.906, 5.952], [9.95, 3.827, 8.708], [3.658, 2.044, 1.82], [1.012, 1.61, 10.55], [10.73, 1.3, 6.51], [2.779, 3.334, 5.242], [10.728, 9.977, 8.89], [4.476, 0.829, 9.542], [1.055, 3.917, 1.854], [2.577, 10.543, 4.481], [9.544, 9.746, 0.921], [9.358, 7.191, 3.655], [2.03, 7.151, 0.546], [8.291, 10.369, 5.31], [9.289, 3.257, 4.477], [4.207, 7.911, 5.558], [5.418, 5.381, 1.028], [7.257, 9.539, 8.646], [5.543, 3.343, 7.337], [8.748, 3.682, 0.917]]}}, "run_times": ["melt and quench on the learned potential PET-MAD-S 1.6 (with VASP's single points, to correct its pressure), 6 runs (99 to 102 atoms): 6,034 to 7,211 s each on 4 vCPUs (AMD EPYC).", "r²SCAN+rVV10 relaxation in VASP, 6 runs (99 to 102 atoms): 257 to 780 s each on 16 vCPUs (AMD EPYC, Intel Xeon).", "r²SCAN response to a field in VASP, 4 runs (99 to 102 atoms): 1,126 to 2,511 s each on 16 vCPUs (AMD EPYC, Intel Xeon).", "r²SCAN+rVV10 force constants in VASP, 4 runs (99 to 102 atoms): 441 to 670 s each on 16 vCPUs (AMD EPYC, Intel Xeon).", "r²SCAN+rVV10 elastic constants in VASP, 6 runs (99 to 102 atoms): 607 to 1,264 s each on 16 vCPUs (AMD EPYC, Intel Xeon).", "HSE06 levels in VASP, 4 runs (99 to 102 atoms): 183 to 306 s each on 16 vCPUs (AMD EPYC, Intel Xeon).", "r²SCAN optical spectrum in VASP, 4 runs (99 to 102 atoms): 431 to 819 s each on 16 vCPUs (AMD EPYC, Intel Xeon)."]}